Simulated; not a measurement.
{"fragment": "CH3CH2CH2CH2", "formula": "C4H9", "face": "Pt(111)", "about": "Part of a network of reactions for the thermal atomic layer deposition of Pt on itself. The slab was cut from the crystal at rev-vdW-DF2's lattice (a = 3.954 Å), and is 6.8 Å thick, with its lowest 50% of atoms held. In rev-vdW-DF2's tests of this slab with Cl, CO and an adatom, a finer k-mesh than the energies' moved an energy of adsorption by up to 0.02 eV (1.5%), a wider cell (where the site was the same) by 0.03 eV (1.7%), and more held layers by 0.04 eV (2.7%), where the percentages are of those energies' mean size.", "method": "Plane-wave PAW DFT. rev-vdW-DF2 made the structures and vibrations, from starts that learned potentials proposed, and r²SCAN+rVV10, optB88-vdW and RPBE are single points on those structures. optB88-vdW is close kin to rev-vdW-DF2, so their agreement shows little, and RPBE has no dispersion, so it binds large fragments too weakly. A star marks what is adsorbed. Each fragment is alone in its cell on a clean face, where a film that grows is crowded and rough. Energies are electronic, with no zero-point energy unless they say so. The slab is Pt76, with its lowest 38 atoms held, in a cell of 1.29 nm² by 25 Å, with a dipole correction. Its k-mesh is 2×2 shifted for structures and 3×3 shifted for energies, which are extrapolated from a Gaussian smearing of 0.2 eV. Each energy had a search for lower electronic states. rev-vdW-DF2's also tested for a magnet, and the other methods have spin only where it found one. Free molecules and solids were relaxed in rev-vdW-DF2 too, in cells and meshes of their own, and each method has one cutoff for them and the slab. Atoms count as bonded within 1.22 times the sum of their covalent radii plus 0.1 Å, and hollows of different stacking aren't told apart. Wavenumbers are with the slab held still, so by the reduced mass the stretch of a bond to one of its atoms is too low, by up to about half where that atom is much the lighter.", "search": "The learned potential PET-MAD relaxed 112 starts, which were made by docking it at random sites. It then tried 64 changes to the lowest. Another learned potential relaxed 144 more starts. DFT relaxed 4 of the proposed structures.", "known_errors": ["Against 9 binding energies of H, O and small molecules on Ru, Rh and Ir, derived from measurements, the mean absolute error was 0.33 eV (29% of the mean size) in rev-vdW-DF2, 0.49 (43%) in r²SCAN+rVV10, 0.33 (29%) in optB88-vdW and 0.29 (25%) in RPBE. In rev-vdW-DF2, all of them were too strong. RPBE's error is mostly that of NH₃ and two alkanes, which it binds too weakly or not at all. In rev-vdW-DF2, 7 differences between them of over 0.2 eV (0.61 on average) were 25% off, and 100% had the right sign. So rev-vdW-DF2 missed our pass mark (0.2 eV and 25%, with differences under 50% off and 85% right in sign). Trends between faces are barely tested. No measured case had a halogen, a precursor or a large ligand, or was on Mo or a compound.", "A random 75 early fragments were searched again, about three times as hard and from another seed. In rev-vdW-DF2 that found a state over 0.1 eV lower (3% of a mean formation energy) in 6 of them, by at most 0.8 eV. The larger ones among them had had about 50 to 65 starts on PET-MAD, where later ones have 112."], "first_starts_that_became_something_else_on_PET-MAD": {"CH3CH2CHCH2* + H*": 2}, "formation_energy_eV": {"reaction": "4 CH4(g) → CH3CH2CH2CH2* + 3.5 H2(g)", "rev-vdW-DF2": 1.75, "r²SCAN+rVV10": 1.84, "optB88-vdW": 1.68, "RPBE": 3.19, "range": "1.51 eV, 71% of their mean size (0.16 eV without RPBE)", "signs": "agree"}, "in_rev-vdW-DF2": {"bonded": "C to 1 Pt", "bonds_to_the_slab_Å": {"C1–Pt(s)": [2.1]}, "own_bonds_Å": {"C1–C4": 1.52, "C4–C7": 1.52, "C7–C10": 1.52}, "bader_charge_e": 0.09, "bader_charges_e": {"C1": -0.05, "C4": 0.04, "C7": 0.04, "C10": 0.03}, "work_function_eV": {"clean": 5.95, "with_it": 5.35}, "d_band_centre_of_the_bonded_atoms_when_clean_eV": -2.18, "largest_move_of_a_slab_atom_Å": 0.22, "wavenumbers_cm-1": "40 59 84 99 157 216 243 263 436 467 674 703 812 858 982 990 1018 1048 1124 1151 1188 1223 1267 1325 1355 1360 1384 1393 1437 1439 2544 2823 2872 2920 2935 2942 2983 2991 3009", "structure_Å": "C1 0.00 0.00 2.31; H2 -0.34 -1.00 2.61; H3 -0.80 0.73 2.51; C4 1.30 0.39 2.99; H5 1.75 1.27 2.50; H6 1.03 0.73 4.02; C7 2.34 -0.72 3.11; H8 1.93 -1.56 3.70; H9 2.52 -1.16 2.09; C10 3.67 -0.25 3.67; H11 3.55 0.17 4.68; H12 4.39 -1.08 3.73; H13 4.11 0.53 3.03; Pt(s) 0.06 -0.07 0.21"}, "run_times": ["a search for a fragment's poses with the learned potential PET-MAD (89 atoms): 577 s on 16 vCPUs (AMD EPYC).", "relaxations with a learned potential, and not DFT (89 atoms): 23 s on one shared H100.", "rev-vdW-DF2 relaxation of a slab, 5 runs (76 to 89 atoms): 85 to 660 s each on 16 vCPUs (AMD EPYC, Intel Xeon).", "rev-vdW-DF2 single point on a slab, with a search for lower electronic states, 3 runs (76 to 89 atoms): 26 to 1,642 s each on 16 vCPUs (AMD EPYC, Intel Xeon).", "r²SCAN+rVV10 single point on a slab, with a search for lower electronic states, 2 runs (76 to 89 atoms): 201 to 357 s each on 16 vCPUs (AMD EPYC, Intel Xeon).", "optB88-vdW single point on a slab, with a search for lower electronic states, 2 runs (76 to 89 atoms): 106 to 178 s each on 16 vCPUs (AMD EPYC, Intel Xeon).", "RPBE single point on a slab, with a search for lower electronic states, 2 runs (76 to 89 atoms): 64 to 88 s each on 16 vCPUs (AMD EPYC, Intel Xeon).", "rev-vdW-DF2 force constants of an adsorbate by finite differences in the DFT code, 3 runs (89 atoms): 547 to 2,093 s each on 16 vCPUs (AMD EPYC, Intel Xeon)."]}